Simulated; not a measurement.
{"formula": "Y5Ir2Pd", "space_group": "I4/mcm", "property": "plasma frequency and Fermi velocity", "method": {"name": "r²SCAN", "program": "The DFT code and BoltzTraP2 26.3.1", "known_error": "In our tests on 28 metals, its plasma frequencies missed the measured ones by 13% in the median and were mostly too high, most of all in the magnets Fe and FeSn, at 1.7 and 2.6 times the measured."}, "notes": ["BoltzTraP2 interpolated the bands from 2555 irreducible k-points. The sums over the Fermi surface are at 300 K, without spin–orbit coupling. The plasma frequency is Drude's, unscreened. All electrons are taken to have one mean free path λ, which isn't calculated. Correlations that make electrons heavier are left out.", "These are the figures of the magnetic order that is given, and can change much with that order."], "caution": "The crystal's structure or ground state is in some doubt; see the notes after the results.", "values": {"plasma_frequency_eV": 2.04, "rms_fermi_velocity_1e5_m_per_s": 2.03, "resistivity_times_mean_free_path_1e-16_ohm_m2": 26.7, "lowest_plasma_frequency_eV": 1.88, "highest_plasma_frequency_eV": 2.11, "resistivity_times_mean_free_path_along_best_axis_1e-16_ohm_m2": 25.0, "resistivity_times_mean_free_path_along_worst_axis_1e-16_ohm_m2": 31.0, "spin_polarisation_of_current_percent": 7}, "structure": {"cell": {"a": 7.553, "c": 13.595}, "sites": [["Y", "4c", 0, 0, 0], ["Y", "16l", 0.1655, 0.6655, 0.1385], ["Ir", "8h", 0.3641, 0.8641, 0], ["Pd", "4a", 0, 0, 0.25]], "relaxed_in": "r²SCAN", "starting_structure": "a calculated one from the Alexandria database"}, "ground_state": {"method": "r²SCAN", "program": "dft", "energy_above_hull_meV_per_atom": 34, "magnetic_order": "ferromagnetic", "kind_of_order_is_decided_in_this_method": false}, "notes_on_the_results": {"notes": ["The plasma frequency is 2.11 eV in the ab plane and 1.88 along c, with a root mean square of 2.04.", "The resistivity times λ is 25.0 × 10⁻¹⁶ Ω m² in the ab plane and 31.0 along c, with a harmonic mean of 26.7.", "The mean plasma frequency is 1.49 eV for the majority spin and 1.39 eV for the minority spin, which add in squares. In these sums the two spins have 0.43 and 0.51 states per eV and atom, with root-mean-square velocities of 2.20 and 1.88 × 10⁵ m/s. With one relaxation time, the current's spin polarisation is 7%, in favour of the majority spin.", "The remaining notes are on the crystal's structure and ground state.", "DFT often gives a metal weak moments that the real one lacks, so this one's may not be real."]}, "run_times": {"this_property": ["r²SCAN single point with band energies, 18 runs (16 atoms, 245 k-points, spin-polarised): from 31 s (bands at 27 k-points) to 2.2 min (bands at 320 k-points) on 16 vCPUs, summing to 24 min.", "BoltzTraP2, band interpolation and Boltzmann transport, 6 runs (16 atoms): from 3 s (16 bands, 27 irreducible k-points) to 61 s (18 bands, 2,555 irreducible k-points) on 4 vCPUs (AMD EPYC), summing to 96 s.", "Together these used 6.4 vCPU-hours."]}}